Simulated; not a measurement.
{"material": "amorphous Sb₂₄As₁₈Se₅₈", "family": "selector and phase-change alloys", "design": {"base": "Se", "second": "As", "second_percent": 18, "third": "Sb", "third_percent": 24, "fourth": null, "fourth_percent": 0}, "nominal_atomic_percent": {"As": 18.0, "Sb": 24.0, "Se": 58.0}, "method": "One cell of this glass, which learned potentials quenched from the melt and DFT then relaxed. One cell's values scatter about the glass's. The melts were cooled under a load, which was chosen to bring six trial glasses near their measured densities. So fast a quench leaves more disorder than a real glass has, and the composition may really crystallise or unmix. VASP then calculated the cells in r²SCAN+rVV10 at one k-point, without spin. A cell counts as relaxed if no force is over 0.15 eV/Å. A learned potential proposes how the ions follow a strain or a field, and directions in which it slides are pinned. That can leave one cell's modulus a fifth too high. The moduli are Voigt's averages, an upper bound. Neighbours are counted within 0.4 Å of the sum of their covalent radii but not across four-membered rings, and their means are over the atoms. The mean bond length averages each kind of bond's median. The formation energy is from the elements' crystals and molecules, whose runs had their own cutoff and k-meshes, with no correction. The electrons' responses are plain r²SCAN's. The spectrum is of independent electrons on a finer mesh, with the empty bands raised by HSE06's shift. Tauc's line is fitted where α is 100,000 to 400,000 per cm. The index is at 1550 nm, from that spectrum alone. The index leaves out the defects' absorption, below the Tauc gap or under 0.25 eV in r²SCAN. A nearly gapless cell's index can be a fifth from the others'.", "check_against_measurements": {"summary": "Against measurements on chalcogenide films and glasses, this method's mean error, and its root-mean-square error in a change, were: density 3% low and 4% (32 cases, and 1 with no value); Young's modulus 14% low and 20% (32 cases); index 7% high and 11% (18 cases); dielectric constant κ 4% high and 24% (8 cases, and 2 with no value); Tauc gap 22% low and 29% (27 cases). Over amorphous materials of all sorts, they were 1% high and 2% for 50 bond lengths, and 1% high and 13% for 53 coordination numbers. Between like materials the Tauc gap did no better than predicting no change. There were too few cases to judge dielectric constant κ. No formation energy or thermal conductivity was compared.", "properties": {"density": {"bar": "met", "least_change_taken_as_resolved": "10%"}, "Young's modulus": {"bar": "missed, with an error in a change of 20%, against a bar of 13% and 44% for predicting no change", "least_change_taken_as_resolved": "22%"}, "refractive index": {"bar": "missed, with an error in a change of 11%, against a bar of 3.5% and 22% for predicting no change", "least_change_taken_as_resolved": "13%"}, "mean bond length": {"bar": "missed, with an error in a change of 2.7% among films, against a bar of 2% and 22% for predicting no change", "least_change_taken_as_resolved": "4%"}, "mean coordination number": {"bar": "missed, with an error in a change of 13% (15% among films), against a bar of 10% and 69% for predicting no change", "least_change_taken_as_resolved": "17%"}}, "failed": {"Tauc gap, between like materials": "an error in a change of 29%, against a bar of 9% and 24% for predicting no change"}}, "atoms_in_the_cell": {"As": 18, "Sb": 24, "Se": 58}, "density_g_per_cm3": 4.909, "youngs_modulus_gpa": 16.722, "mean_coordination": 2.52, "mean_bond_length_angstrom": 2.562, "formation_energy_ev_per_atom": -0.124, "static_dielectric_constant": 22.285, "refractive_index": 3.209, "tauc_gap_ev": 1.232, "bulk_modulus_gpa": 14.174, "shear_modulus_gpa": 6.415, "electronic_dielectric_constant": 10.565, "hse06_gap_between_levels_at_gamma_ev": 0.895, "failures": [], "structure_from_the_learned_potential": {"cubic_cell_side_angstrom": 14.355, "positions_angstrom": {"As": [[12.107, 13.391, 1.674], [8.011, 13.799, 9.313], [11.493, 5.219, 2.125], [7.339, 4.431, 12.02], [9.603, 11.419, 7.528], [1.658, 2.354, 8.604], [8.042, 6.836, 3.22], [11.856, 1.922, 1.386], [6.389, 1.973, 8.292], [14.016, 10.061, 1.415], [8.051, 3.844, 8.708], [12.902, 2.938, 13.667], [4.603, 3.497, 9.096], [7.1, 11.503, 9.972], [6.169, 9.489, 12.288], [12.776, 11.529, 8.572], [1.836, 2.29, 14.194], [8.355, 3.894, 5.337]], "Sb": [[4.69, 13.04, 5.81], [6.132, 13.355, 0.922], [0.769, 6.158, 3.105], [4.174, 10.112, 3.615], [3.208, 7.097, 10.768], [4.717, 4.432, 6.513], [5.105, 1.453, 12.207], [13.455, 0.269, 10.31], [11.584, 4.522, 9.133], [9.164, 9.097, 0.065], [11.985, 10.301, 11.812], [0.977, 11.777, 3.049], [10.184, 14.065, 12.554], [12.29, 11.672, 4.977], [1.28, 0.812, 5.337], [3.566, 5.281, 0.412], [0.211, 4.743, 6.2], [3.124, 10.911, 9.695], [2.288, 9.738, 13.477], [2.549, 8.491, 6.701], [4.331, 6.507, 3.693], [8.525, 0.849, 2.959], [13.303, 7.876, 8.981], [10.91, 5.757, 12.394]], "Se": [[8.26, 8.237, 12.145], [5.876, 5.252, 10.141], [0.234, 12.306, 10.016], [8.654, 13.003, 1.594], [7.695, 10.07, 8.137], [9.557, 2.481, 1.131], [10.343, 13.989, 9.936], [13.773, 2.706, 7.672], [4.965, 7.837, 5.863], [5.239, 8.283, 2.046], [12.108, 6.303, 7.243], [8.675, 6.569, 0.925], [6.11, 3.334, 13.757], [12.94, 5.246, 0.033], [11.702, 8.344, 13.504], [1.329, 8.436, 4.291], [3.412, 0.453, 13.894], [9.758, 2.92, 7.142], [1.774, 5.972, 7.822], [1.222, 8.764, 11.201], [0.133, 13.893, 1.808], [12.677, 7.053, 3.134], [6.428, 5.019, 3.16], [11.85, 10.902, 1.916], [6.544, 10.359, 0.082], [13.13, 5.696, 10.984], [4.588, 7.588, 12.923], [3.657, 11.532, 12.194], [3.099, 11.453, 1.571], [6.162, 11.725, 4.06], [7.24, 5.498, 6.738], [1.259, 1.603, 10.872], [6.135, 1.359, 2.14], [6.804, 13.944, 12.766], [9.835, 5.655, 4.496], [11.032, 8.894, 9.759], [3.238, 14.236, 3.934], [2.639, 3.27, 1.87], [5.753, 2.101, 5.959], [9.71, 11.437, 12.484], [2.143, 0.174, 7.718], [11.449, 13.944, 3.907], [9.942, 10.538, 5.348], [4.578, 8.722, 9.217], [12.827, 14.08, 12.774], [2.801, 11.339, 6.361], [12.676, 3.343, 3.116], [13.827, 9.911, 7.142], [5.111, 12.602, 9.179], [1.549, 6.97, 0.786], [8.076, 2.46, 10.913], [12.57, 13.332, 6.977], [11.02, 2.951, 12.195], [2.275, 3.234, 5.311], [0.102, 11.205, 13.724], [9.549, 5.923, 9.932], [2.516, 4.081, 12.683], [8.392, 13.459, 6.991]]}}, "structure_relaxed_by_dft": {"cubic_cell_side_angstrom": 14.413, "positions_angstrom": {"As": [[12.188, 13.561, 1.594], [7.982, 13.868, 9.382], [11.457, 5.285, 2.256], [7.488, 4.567, 12.136], [9.495, 11.512, 7.38], [1.828, 2.079, 8.606], [7.999, 6.902, 3.235], [11.963, 1.975, 1.494], [6.472, 2.175, 8.447], [13.985, 10.082, 1.444], [8.166, 4.067, 8.789], [12.983, 2.878, 13.75], [4.652, 3.688, 9.265], [7.078, 11.531, 9.953], [6.194, 9.469, 12.321], [12.543, 11.479, 8.561], [1.868, 2.244, 14.17], [8.4, 3.963, 5.382]], "Sb": [[4.678, 13.089, 5.799], [6.222, 13.506, 0.928], [0.704, 6.251, 3.227], [4.162, 10.183, 3.625], [3.319, 7.088, 10.765], [4.692, 4.53, 6.643], [5.324, 1.513, 12.218], [13.521, 0.184, 10.319], [11.672, 4.461, 9.169], [9.12, 9.17, 0.112], [12.104, 10.094, 11.906], [0.892, 11.874, 3.008], [10.307, 14.097, 12.577], [12.222, 11.672, 4.868], [1.286, 0.779, 5.208], [3.479, 5.269, 0.457], [0.313, 4.655, 6.233], [3.125, 10.976, 9.89], [2.349, 9.657, 13.625], [2.484, 8.583, 6.766], [4.279, 6.591, 3.62], [8.642, 0.855, 3.035], [13.33, 7.841, 9.023], [11.102, 5.787, 12.57]], "Se": [[8.309, 8.242, 12.239], [6.098, 5.421, 10.174], [0.006, 12.197, 9.983], [8.746, 13.105, 1.615], [7.588, 10.183, 8.022], [9.669, 2.555, 1.255], [10.354, 14.203, 9.951], [13.982, 2.72, 7.873], [4.857, 7.838, 5.863], [5.285, 8.361, 2.037], [12.299, 6.194, 7.273], [8.658, 6.605, 0.958], [6.222, 3.444, 13.787], [12.885, 5.249, 0.057], [11.77, 8.334, 13.774], [1.263, 8.563, 4.368], [3.573, 0.509, 13.859], [9.782, 2.998, 7.163], [1.867, 5.997, 7.782], [1.32, 8.661, 11.324], [0.17, 13.964, 1.623], [12.685, 7.164, 3.179], [6.39, 5.068, 3.286], [11.844, 11.073, 1.779], [6.564, 10.417, 0.034], [13.221, 5.603, 11.002], [4.653, 7.521, 12.963], [3.744, 11.484, 12.362], [3.053, 11.53, 1.595], [6.151, 11.811, 4.029], [7.254, 5.551, 6.827], [1.43, 1.243, 10.838], [6.261, 1.405, 2.156], [6.938, 14.006, 12.806], [9.825, 5.776, 4.56], [10.959, 8.584, 9.898], [3.3, 14.332, 3.893], [2.558, 3.222, 1.838], [5.774, 2.135, 6.174], [9.92, 11.431, 12.478], [1.993, 14.325, 7.595], [11.627, 14.062, 3.884], [9.78, 10.722, 5.153], [4.602, 8.853, 9.273], [12.951, 14.245, 12.824], [2.77, 11.361, 6.202], [12.812, 3.497, 3.176], [13.605, 9.847, 7.151], [5.064, 12.661, 9.226], [1.456, 6.949, 0.85], [8.252, 2.622, 10.99], [12.484, 13.262, 6.952], [11.065, 2.935, 12.326], [2.372, 3.161, 5.371], [0.076, 11.084, 13.727], [9.593, 6.028, 9.685], [2.507, 4.106, 12.722], [8.321, 13.635, 7.044]]}}, "run_times": ["melt and quench on a learned NEP in LAMMPS, and an anneal on PET-MAD-S 1.6, 6 runs (100 atoms): 737 to 1,560 s each on 4 vCPUs (AMD EPYC, Intel Xeon).", "r²SCAN+rVV10 relaxation in VASP, 6 runs (100 atoms): 633 to 2,528 s each on 16 vCPUs (AMD EPYC, Intel Xeon).", "r²SCAN response to a field in VASP, 4 runs (100 atoms): 945 to 2,814 s each on 16 vCPUs (AMD EPYC, Intel Xeon).", "r²SCAN+rVV10 force constants in VASP, 4 runs (100 atoms): 408 to 772 s each on 16 vCPUs (AMD EPYC, Intel Xeon).", "r²SCAN+rVV10 elastic constants in VASP, 6 runs (100 atoms): 617 to 832 s each on 16 vCPUs (AMD EPYC, Intel Xeon).", "HSE06 levels in VASP, 4 runs (100 atoms): 166 to 289 s each on 16 vCPUs (AMD EPYC, Intel Xeon).", "r²SCAN optical spectrum in VASP, 4 runs (100 atoms): 345 to 488 s each on 16 vCPUs (AMD EPYC, Intel Xeon)."]}